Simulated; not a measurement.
{"formula": "RbK2GdTa2O8", "space_group": "P-3m1", "property": "refractive index and optical absorption", "method": {"name": "r²SCAN by independent particles, moved to HSE06's gap, without excitons, local fields, phonons or spin–orbit coupling", "program": "dft", "known_error": "We have no test on magnets, and in our tests on 54 other crystals with direct gaps over 1.2 eV, it missed the refractive index measured below the gap by 3% on average."}, "notes": ["In a magnet one shift for all transitions is crude, and those within an ion's own shell, which colour many such crystals, are missing. r²SCAN misplaces the f levels of Gd, so the transitions from or to them are unreliable.", "The onsets share the error of HSE06's gap. In our tests on 35 oxides of early transition metals to which it gave over 4 eV, HSE06's gap was always wider than the measured one, mostly an edge of absorption, by 1.0 eV on average.", "The remaining notes are on the crystal's structure and ground state.", "In a wide-gap oxide of Ti, V, Nb, Ta, Mo or W, the gap in r²SCAN is typically 0 to 15% below the measured edge of absorption, by our tests.", "r²SCAN can choose the wrong magnetic order, or give one to a crystal that really has none."], "caution": "The crystal's structure or ground state is in some doubt; see the notes after the results.", "structure": {"cell": {"a": 6.171, "c": 7.725}, "sites": [["Rb", "1a", 0, 0, 0], ["K", "2d", "1/3", "2/3", 0.3271], ["Gd", "1b", 0, 0, 0.5], ["Ta", "2d", "1/3", "2/3", 0.7696], ["O", "2d", "1/3", "2/3", 0.0032], ["O", "6i", 0.1714, 0.8286, 0.6785]], "relaxed_in": "r²SCAN", "starting_structure": "a calculated one from the Open Quantum Materials Database"}, "values": {"refractive_index_at_long_wavelengths": 1.76, "electronic_permittivity": 3.08, "refractive_index_at_589_nm": 1.78, "refractive_index_at_589_nm_by_polarisation": {"across c": 1.76, "along c": 1.82}, "birefringence_at_long_wavelengths": 0.059, "birefringence_at_589_nm": 0.062, "abbe_number": 43, "onset_of_direct_absorption_at_1_per_μm_eV": 6.07, "onset_above_band_gap_eV": 0.26, "onset_of_direct_absorption_at_10_per_μm_eV": 6.48, "direct_absorption_at_589_nm_per_μm": 0, "efficiency_of_an_ideal_solar_cell_0.5_μm_thick_by_direct_absorption_percent": 0.0}, "ground_state": {"method": "r²SCAN", "program": "dft", "energy_above_hull_meV_per_atom": 47, "magnetic_order": "ferromagnetic", "kind_of_order_is_decided_in_this_method": false}, "notes_on_the_results": {"notes": ["Every transition is moved up by 0.93 eV, which makes the least direct gap 5.84 eV, as in HSE06. The band gap in HSE06 is 5.80 eV, and without phonons nothing is absorbed between the two.", "The transition across r²SCAN's least direct gap, at Γ, is weak: its Kane energy 2|p|²/m is 0.61 eV, as a mean over polarisations (0.92 across c and 0.00 along c). That is summed over the 2 transitions within about 0.03 eV of the lowest. The first transition at that point whose mean Kane energy is 1 eV or more lies 0.22 eV higher.", "The polarisations' onsets lie close together: their spread, from where one reaches 1 per μm to where all do, is 0.03 eV.", "Up to 13 eV, the mean ε₂, smoothed by 0.1 eV, has peaks of 4.2 at 8.0 eV and 4.1 at 10.3 eV.", "The remaining notes are on the crystal's structure and ground state.", "The magnetic order is undecided, since the lowest states are too close to rank with confidence."]}, "run_times": {"this_property": ["HSE06 single point with band energies (14 atoms, 18 k-points, bands at 3 k-points, spin-polarised): 24 s on 16 vCPUs (Intel Xeon).", "r²SCAN single point with independent-particle optics (14 atoms, 144 k-points, 136 bands, k·p interpolation between the k-points, spin-polarised): 99 s on 4 vCPUs (Intel Xeon).", "r²SCAN single point with independent-particle optics (14 atoms, 144 k-points, 1 k-point for the optics, 53 empty bands, spin-polarised): 67 s on 4 vCPUs (Intel Xeon).", "Together these used 17 vCPU-minutes."]}}